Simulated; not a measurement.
{"formula": "NdNi12B6", "space_group": "Cmc2_1", "property": "plasma frequency and Fermi velocity", "method": {"name": "r²SCAN", "program": "Our DFT code and BoltzTraP2 26.3.1", "known_error": "In our tests on 28 metals, its plasma frequencies missed the measured ones by 13% in the median and were mostly too high, most of all in the magnets Fe and FeSn, at 1.7 and 2.6 times the measured."}, "notes": ["BoltzTraP2 interpolated the bands from 276 irreducible k-points. The sums over the Fermi surface are at 300 K, without spin–orbit coupling. The plasma frequency is Drude's, unscreened. All electrons are taken to have one mean free path λ, which isn't calculated. Correlations that make electrons heavier are left out.", "The remaining notes are on the crystal's structure and ground state.", "Nd is calculated as trivalent, with its 4f electrons held in the core, so their moment and levels are left out. Its PAW file is pslibrary's, regenerated with an added f projector that was set by agreement with VASP."], "structure": {"cell": {"a": 9.51, "b": 7.331, "c": 10.96}, "sites": [["Nd", "4a", 0, 0.1673, -0.0001], ["Ni", "4a", 0, 0.223, 0.3985], ["Ni", "4a", 0, 0.4301, 0.5826], ["Ni", "8b", 0.1325, 0.3272, 0.7635], ["Ni", "8b", 0.1322, 0.3428, 0.2238], ["Ni", "8b", 0.133, 0.0137, 0.2427], ["Ni", "8b", 0.1819, 0.1875, 0.5615], ["Ni", "8b", 0.1909, 0.4653, 0.4313], ["B", "4a", 0, 0.1635, 0.6649], ["B", "4a", 0, 0.4873, 0.3388], ["B", "8b", 0.2061, 0.1923, 0.377], ["B", "8b", 0.2141, 0.4615, 0.6127]], "relaxed_in": "r²SCAN", "starting_structure": "a calculated one from the Materials Project"}, "values": {"plasma_frequency_eV": 2.39, "rms_fermi_velocity_1e5_m_per_s": 2.16, "resistivity_times_mean_free_path_1e-16_ohm_m2": 20.8, "lowest_plasma_frequency_eV": 1.51, "highest_plasma_frequency_eV": 3.08, "resistivity_times_mean_free_path_along_best_axis_1e-16_ohm_m2": 14.1, "resistivity_times_mean_free_path_along_worst_axis_1e-16_ohm_m2": 43.4}, "ground_state": {"method": "r²SCAN", "program": "our DFT code", "energy_above_hull_meV_per_atom": 0, "magnetic_order_without_4f_moments": "none"}, "notes_on_the_results": {"notes": ["The plasma frequency is 3.08 eV along a, 2.31 along b and 1.51 along c, with a root mean square of 2.39. On their own k-mesh, these sums have 0.47 states per eV and atom at the Fermi level.", "The resistivity times λ is 14.1 × 10⁻¹⁶ Ω m² along a, 20.0 along b and 43.4 along c, with a harmonic mean of 20.8."]}, "run_times": {"this_property": ["Our DFT code, r²SCAN single point with band energies, 5 runs (38 atoms, 144 k-points): from 1.7 min (bands at 52 k-points) to 4.3 min (bands at 276 k-points) on 16 vCPUs, summing to 15 min.", "BoltzTraP2, band interpolation and Boltzmann transport, 3 runs (38 atoms, 16 bands): from 6 s (52 irreducible k-points) to 8 s (276 irreducible k-points) on 4 vCPUs (AMD EPYC), summing to 20 s.", "Together these used 4.0 vCPU-hours."]}}